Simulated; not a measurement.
{"formula": "Rb2GeF4", "space_group": "Cmcm", "property": "refractive index and optical absorption", "method": {"name": "r²SCAN by independent particles, moved to HSE06's gap, without excitons, local fields, phonons or spin–orbit coupling", "program": "dft", "known_error": "In our tests on 54 crystals with direct gaps over 1.2 eV, it missed the refractive index measured below the gap by 3% on average, while Abbe numbers were about a quarter too high, and absorption near the edge was often only half the measured."}, "notes": ["The onsets share the error of HSE06's gap. In our tests on 31 oxides and halides of Zn, Cd, Ga, In, Ge, Sn or Sb, HSE06's gap was nearly always narrower than the measured one, by 0.55 eV on average.", "Coordinates of k are in the reciprocal axes of the conventional cell.", "The remaining notes are on the crystal's structure and ground state.", "The gap of a halide in r²SCAN is typically 25 to 35% too narrow, by our tests."], "caution": "The crystal's structure or ground state is in some doubt; see the notes after the results.", "values": {"refractive_index_at_long_wavelengths": 1.54, "electronic_permittivity": 2.37, "refractive_index_at_589_nm": 1.57, "refractive_index_at_589_nm_by_polarisation": {"along a": 1.53, "along b": 1.51, "along c": 1.67}, "birefringence_at_long_wavelengths": 0.109, "birefringence_at_589_nm": 0.16, "abbe_number": 19, "onset_of_direct_absorption_at_1_per_μm_eV": 3.91, "onset_above_band_gap_eV": 0.13, "onset_of_direct_absorption_at_10_per_μm_eV": 3.91, "direct_absorption_at_589_nm_per_μm": 0, "efficiency_of_an_ideal_solar_cell_0.5_μm_thick_by_direct_absorption_percent": 0.1}, "structure": {"cell": {"a": 9.053, "b": 11.44, "c": 5.768}, "sites": [["Rb", "8g", 0.2398, 0.1452, 0.25], ["Ge", "4c", 0, 0.4098, 0.25], ["F", "8f", 0, 0.2933, 0.0263], ["F", "8g", 0.227, 0.3904, 0.25]], "relaxed_in": "r²SCAN", "starting_structure": "a calculated one from the Alexandria database"}, "ground_state": {"method": "r²SCAN", "program": "dft", "energy_above_hull_meV_per_atom": 71, "magnetic_order": "none"}, "notes_on_the_results": {"notes": ["Every transition is moved up by 0.68 eV, which makes the least direct gap 3.91 eV, as in HSE06. The band gap in HSE06 is 3.78 eV, and without phonons nothing is absorbed between the two.", "The transition across r²SCAN's least direct gap, at the zone-boundary point k = (0, 1, 0), is allowed: its Kane energy 2|p|²/m is 2.10 eV, as a mean over polarisations (0.00 along a, 0.00 along b and 6.3 along c).", "Some polarisation reaches 1 per μm at 3.91 eV, and at 6.05 eV all of them do, a spread of 2.14 eV. By axis, it is first reached at 6.05 eV along a, 4.89 eV along b and 3.91 eV along c.", "Up to 11 eV, the mean ε₂, smoothed by 0.1 eV, has peaks of 2.2 at 4.0 eV, 0.94 at 6.5 eV, 1.5 at 7.3 eV and 2.2 at 8.0 eV.", "The remaining notes are on the crystal's structure and ground state.", "The crystal's relaxation moved far from the starting structure.", "The crystal's relaxation began in space group P2_1/m with 14 atoms in the primitive cell, and ended within 0.03 Å of the higher symmetry of space group Cmcm."]}, "run_times": {"this_property": ["HSE06 single point (14 atoms, 16 k-points): 14 s on 16 vCPUs (Intel Xeon).", "r²SCAN single point with independent-particle optics (14 atoms, 54 k-points, 117 bands, k·p interpolation between the k-points): 64 s on 4 vCPUs (Intel Xeon).", "r²SCAN single point with independent-particle optics (14 atoms, 54 k-points, 1 k-point for the optics, 27 empty bands): 17 s on 4 vCPUs (Intel Xeon).", "Together these used 9.1 vCPU-minutes."]}}